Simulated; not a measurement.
{"formula": "C3H6N2O2S", "space_group": "P2_1/c", "property": "band gap", "method": {"name": "HSE06, without phonons or spin–orbit coupling, but for the values that name the coupling", "program": "dft", "known_error": "In our tests on crystals of molecules or rare-gas atoms, HSE06's gap was 2 to 4.6 eV narrower than our G₀W₀'s and 3.8 narrower than one measured band gap, though 0.3 above one edge of absorption."}, "notes": ["HSE06's band edges were sought on its k-mesh, at points where the ground state's bands lie at or near their edges, and where its own levels pointed to a narrower gap. So a place that symmetry doesn't fix is usually taken from those bands, and is only rough.", "Coordinates of k are in the reciprocal axes of the conventional cell."], "structure": {"cell": {"a": 10.651, "b": 5.103, "c": 13.997, "beta": 136.24}, "sites": [["C", "4e", 0.0855, 0.1196, 0.213], ["C", "4e", 0.2479, 0.1888, 0.6434], ["C", "4e", 0.3839, 0.0022, 0.57], ["H", "4e", -0.0168, 0.0248, 0.1125], ["H", "4e", 0.0284, 0.1679, 0.2512], ["H", "4e", 0.2038, -0.0058, 0.2871], ["H", "4e", 0.2893, 0.6989, 0.1324], ["H", "4e", 0.3906, 0.0931, 0.0693], ["H", "4e", 0.4749, 0.2379, 0.5157], ["O", "4e", 0.2569, 0.0788, 0.1275], ["O", "4e", 0.4135, 0.7087, 0.0451], ["N", "4e", 0.3094, -0.0115, 0.621], ["N", "4e", 0.4187, 0.2355, 0.5514], ["S", "4e", 0.1513, 0.0724, 0.6978]], "relaxed_in": "r²SCAN+rVV10", "starting_structure": "a calculated one from the Materials Project"}, "values": {"band_gap_eV": 5.2, "gap_type": "indirect", "valence_top_at": "near k = (0.1, 0, 0.17)", "conduction_bottom_at": "zone-boundary point k = (0.5, 0, 0)", "least_direct_gap_eV": 5.24, "least_direct_gap_at": "near k = (0.25, 0, 0.14)", "band_gap_with_spin_orbit_eV": 5.2}, "ground_state": {"method": "r²SCAN+rVV10", "program": "dft", "energy_above_hull_meV_per_atom": 96, "band_gap_eV": 4.27, "magnetic_order": "none"}, "notes_on_the_results": {"notes": ["At their nearest, the two edges' k-points lie 0.27 Å⁻¹ apart.", "Spin–orbit coupling doesn't change the gap in r²SCAN on this structure, and so is taken not to change HSE06's."]}, "run_times": {"this_property": ["HSE06 single point with band energies (56 atoms, 12 k-points, bands at 6 k-points): 35 s on 16 vCPUs (Intel Xeon).", "r²SCAN single point, 2 runs (56 atoms): 9 s (24 k-points) and 12 s (72 k-points) on 16 vCPUs (Intel Xeon).", "r²SCAN single point with band energies, 3 runs (56 atoms, 24 k-points): from 15 s (bands at 48 k-points) to 24 s (bands at 54 k-points) on 16 vCPUs (Intel Xeon), summing to 57 s.", "r²SCAN+SOC single point with band energies (56 atoms, 24 k-points, with a search for the band edges over many further k-points): 27 s on 16 vCPUs (Intel Xeon).", "Together these used 37 vCPU-minutes.", "Of these, the runs added for a study of the band edges with spin–orbit coupling (methods run: r²SCAN, r²SCAN+SOC) used 28 vCPU-minutes.", "A calculation may also rest on runs that weren't added for it."]}}